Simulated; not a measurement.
{"material": "amorphous SiO₂/largely crystalline HfO₂ with an oxide layer of Bi, at 3.6×10¹⁴ cations/cm²", "family": "thinner and thicker dipole layers between amorphous silica and largely crystalline hafnia", "design": {"dopant": "Bi", "codopant": null, "share": 50, "cations": 4}, "added_cations_1e14_per_cm2": {"Bi": 3.63}, "method": "Learned potentials made this structure. NEP89 quenched the two films, and PET-MAD relaxed them, and then, with every mass set to 25 u, melted the middle of the stack at 5000 K, held it at 3200 K for 4.5 ps, cooled it to 1400 K in 9 ps and then to 100 K, and relaxed it. r²SCAN at 500 eV (PAW, Γ point, dipole correction) then relaxed it for up to 12 steps, towards 0.12 eV/Å. Atoms tagged 0 stayed where the potentials put them, and those tagged 2 moved as one body. The undoped stacks' and crystalline oxides' values were calculated beforehand in the DFT code, with the same PAW files. A threshold shift is the vacuum step of a blank, which is the same stack with a layer of HfO₂, less this stack's. The blank's layer has as many cations as this one. What HSE06 adds to the blank is taken from a blank with eight. No cell was tested for whether bonds still join the silica to the hafnia.", "check_against_measurements": "At this dose the method failed its check. With La, Al and Y, mean shifts from the blank were 0.165 V off, where predicting no shift gives 0.166, though the three came out in the measured order. From the stack with no layer, which wasn't the check's zero, they were 0.05 V off. The measured values were interpolated or scaled from other doses, and the other elements and quantities are unchecked at this one. No measured shift was compared for Bi.", "limits": "There is no silicon channel, gate metal or fixed charge, and the layer was put at the interface by hand. The potentials have no explicit long-range electrostatics. PET-MAD's energies favour large dipoles more than r²SCAN's do, so it probably exaggerates differences between layers. The slab's free faces can set its gap. The melt's height is fixed by an assumed volume for each oxide, which the added thickness mostly repeats.", "note": "This is one small glass. Its step scatters from glass to glass by 0.6 to 1.2 V, depending on the layer, so only the mean of many is a prediction. A state's shares are as the DFT code divides it among the atoms, and another division would give other shares.", "zero_of_the_shifts": "The blank only adds HfO₂ to HfO₂, which should shift nothing, yet its vacuum step lies 0.21 ± 0.05 V from that of the stack with no layer, for an unknown cause. So the zero of these shifts is unsure by about that much, and those from the blank were mostly more negative than the measured ones.", "threshold_shift_of_all_cells_V": {"mean": -0.483, "standard_error": 0.069, "cells": 128, "mean_from_the_stack_with_no_layer": -0.269}, "r2SCAN": {"vacuum_step_hafnia_less_silica_eV": -1.338, "slab_gap_eV": 3.695, "highest_filled_state_shares": {"O": 0.94, "Si": 0.0, "Hf": 0.05, "Bi": 0.0}, "lowest_empty_state_shares": {"O": 0.47, "Si": 0.04, "Hf": 0.04, "Bi": 0.45}, "threshold_shift_V": -0.261, "largest_force_left_eV_per_angstrom": 0.067, "dopants": {"Bi": {"effective_coordination_number": 3.7, "oxygen_bond_angstrom": 2.205, "share_of_its_oxygens_on_Si": 0.62, "share_of_its_oxygens_on_Hf": 0.46}}, "Si_O_Si_bridges": 41, "oxygens_on_one_Si": 14, "O_O_bonds": 0}, "structure_from_the_learned_potentials": {"cell_angstrom": [10.5, 10.5, 28.0], "elements": "O O Si O O Si O Si Si O O O Si O O O O O O O O O O Si O O O O O Si Si O Si Si O O O O Si O O O O Si Si O Si Si Si O O Si Si O Si O O O Si O O O Si O Si O O Si O O O Si O O Hf O O O Hf O Hf O O O O O O Hf O O Hf O O O O O Hf O Hf O Hf O Hf O Hf Hf O Hf Hf Hf O Hf O O Hf O O Hf O Hf O Hf O O O O O O O O Hf Hf O Hf O O O O Hf O Hf O O O O Bi Bi Bi O O O Bi O O", "tags": "1011100100000111101111000110011001011110001000101000001011010010000110101212212112111221121111211222112222122221212121221122122111121112222112121111111111", "positions_angstrom": [[6.481, 7.132, 11.016], [4.267, 9.809, 8.72], [2.079, 2.491, 10.242], [3.282, 3.59, 14.057], [6.523, 3.267, 13.994], [1.011, 0.326, 6.673], [6.202, 9.382, 6.799], [7.552, 0.235, 12.084], [4.406, 6.244, 7.141], [1.91, 1.123, 5.571], [3.037, 5.492, 7.532], [6.726, 3.792, 5.112], [10.164, 8.204, 6.56], [1.14, 6.55, 10.054], [6.945, 1.365, 11.043], [2.782, 10.366, 12.885], [8.504, 3.566, 11.325], [7.624, 4.59, 7.53], [2.38, 9.459, 10.446], [4.642, 7.863, 15.318], [2.88, 3.026, 11.57], [3.121, 1.389, 9.672], [8.337, 10.475, 7.79], [10.288, 6.881, 9.101], [7.386, 8.302, 8.838], [1.893, 3.797, 9.27], [8.828, 1.033, 12.766], [5.408, 3.419, 7.393], [9.9, 5.67, 8.095], [2.97, 9.091, 11.938], [5.052, 7.046, 11.805], [10.489, 1.35, 7.378], [3.357, 1.663, 6.098], [2.12, 6.392, 11.368], [8.288, 2.269, 6.458], [0.737, 1.745, 10.675], [3.764, 6.263, 11.094], [1.678, 5.174, 12.4], [7.728, 7.993, 10.382], [9.252, 4.658, 5.608], [2.946, 2.609, 7.379], [0.332, 9.541, 5.947], [4.514, 8.58, 11.951], [2.288, 4.052, 7.707], [7.985, 3.82, 6.14], [8.599, 2.178, 9.094], [7.657, 2.671, 10.315], [4.647, 9.438, 7.179], [2.852, 10.383, 9.202], [0.233, 6.815, 5.925], [1.908, 10.267, 7.897], [6.268, 4.406, 8.383], [8.918, 1.454, 7.696], [4.84, 5.424, 5.776], [2.167, 3.654, 12.888], [10.433, 8.205, 8.174], [2.031, 7.763, 12.301], [6.458, 3.661, 9.782], [7.622, 9.087, 7.453], [9.12, 7.139, 10.244], [4.16, 0.255, 6.326], [5.475, 5.844, 8.35], [0.608, 9.296, 15.624], [4.175, 7.852, 6.932], [10.364, 5.351, 6.563], [8.543, 8.26, 6.4], [1.026, 4.237, 6.706], [5.676, 6.703, 14.846], [5.358, 6.374, 13.272], [4.233, 2.712, 5.182], [7.967, 9.362, 11.27], [5.255, 3.833, 5.797], [10.241, 8.076, 14.942], [6.601, 0.877, 22.828], [6.353, 9.658, 15.223], [6.604, 4.376, 22.838], [1.35, 0.875, 22.829], [2.069, 8.515, 15.83], [2.645, 9.617, 22.46], [5.666, 2.835, 17.041], [6.858, 6.048, 18.786], [9.371, 2.624, 21.069], [5.369, 1.18, 19.116], [0.31, 2.406, 17.069], [8.481, 5.249, 15.247], [9.042, 7.876, 22.881], [6.649, 6.123, 20.876], [7.157, 3.86, 15.855], [5.392, 4.405, 19.184], [6.646, 9.626, 20.871], [1.28, 6.143, 18.699], [7.597, 4.346, 17.912], [0.145, 7.822, 19.285], [5.268, 7.124, 18.434], [6.65, 2.633, 20.874], [0.847, 2.724, 13.27], [1.297, 2.783, 18.669], [1.398, 6.121, 20.876], [2.648, 2.62, 22.462], [6.602, 7.878, 22.83], [6.841, 2.578, 18.8], [8.468, 2.39, 15.553], [7.897, 9.623, 22.455], [4.118, 9.619, 21.069], [10.484, 0.874, 21.355], [7.898, 2.622, 22.459], [3.002, 10.119, 17.808], [7.898, 6.123, 22.461], [2.646, 6.118, 22.464], [10.483, 7.873, 21.355], [3.791, 7.87, 22.886], [4.466, 0.953, 17.326], [3.796, 4.369, 22.888], [7.081, 7.589, 15.003], [5.232, 7.871, 21.358], [0.315, 6.264, 16.823], [4.12, 6.121, 21.076], [9.416, 1.04, 16.663], [1.35, 7.87, 22.831], [10.487, 4.374, 21.359], [4.974, 0.857, 15.296], [1.284, 9.482, 18.795], [9.042, 0.871, 22.88], [9.369, 9.625, 21.063], [5.636, 5.402, 15.852], [3.79, 0.865, 22.882], [1.4, 2.63, 20.875], [3.127, 2.543, 17.534], [0.149, 4.414, 19.239], [0.611, 0.88, 19.261], [3.954, 8.192, 17.289], [5.237, 4.373, 21.363], [3.083, 6.056, 16.835], [4.092, 4.357, 17.586], [2.568, 7.796, 18.734], [4.123, 2.623, 21.075], [1.396, 9.622, 20.872], [9.046, 4.372, 22.882], [5.232, 0.871, 21.356], [8.26, 1.43, 18.233], [8.896, 6.978, 16.036], [1.353, 4.373, 22.837], [0.059, 9.653, 17.14], [9.37, 6.124, 21.072], [5.424, 9.616, 17.079], [0.649, 0.586, 12.559], [1.726, 6.477, 15.227], [4.864, 2.029, 13.488], [2.619, 4.554, 18.877], [0.404, 0.215, 14.913], [8.054, 10.108, 15.882], [8.953, 3.192, 13.328], [8.134, 7.131, 17.811], [6.499, 10.394, 13.265]]}, "structure_after_r2SCAN": {"cell_angstrom": [10.5, 10.5, 28.0], "elements": "O O Si O O Si O Si Si O O O Si O O O O O O O O O O Si O O O O O Si Si O Si Si O O O O Si O O O O Si Si O Si Si Si O O Si Si O Si O O O Si O O O Si O Si O O Si O O O Si O O Hf O O O Hf O Hf O O O O O O Hf O O Hf O O O O O Hf O Hf O Hf O Hf O Hf Hf O Hf Hf Hf O Hf O O Hf O O Hf O Hf O Hf O O O O O O O O Hf Hf O Hf O O O O Hf O Hf O O O O Bi Bi Bi O O O Bi O O", "tags": "1011100100000111101111000110011001011110001000101000001011010010000110101212212112111221121111211222112222122221212121221122122111121112222112121111111111", "positions_angstrom": [[6.445, 7.121, 10.996], [4.267, 9.809, 8.72], [2.041, 2.49, 10.188], [3.06, 3.618, 14.006], [6.206, 3.539, 13.768], [1.011, 0.326, 6.673], [6.202, 9.382, 6.799], [7.419, 0.252, 12.027], [4.406, 6.244, 7.141], [1.91, 1.123, 5.571], [3.037, 5.492, 7.532], [6.726, 3.792, 5.112], [10.164, 8.204, 6.56], [1.142, 6.569, 9.991], [6.895, 1.364, 10.937], [2.638, 10.416, 12.754], [8.504, 3.496, 11.395], [7.624, 4.59, 7.53], [2.309, 9.439, 10.368], [4.334, 8.23, 15.054], [2.765, 3.057, 11.538], [3.127, 1.392, 9.682], [8.337, 10.475, 7.79], [10.288, 6.881, 9.101], [7.386, 8.302, 8.838], [1.886, 3.816, 9.255], [8.703, 0.995, 12.744], [5.408, 3.419, 7.393], [9.9, 5.67, 8.095], [2.907, 9.127, 11.864], [4.973, 7.092, 11.696], [10.489, 1.35, 7.378], [3.357, 1.663, 6.098], [2.101, 6.413, 11.294], [8.288, 2.269, 6.458], [0.684, 1.739, 10.516], [3.716, 6.293, 10.96], [1.592, 5.225, 12.308], [7.704, 7.986, 10.381], [9.252, 4.658, 5.608], [2.946, 2.609, 7.379], [0.332, 9.541, 5.947], [4.455, 8.638, 11.81], [2.288, 4.052, 7.707], [7.985, 3.82, 6.14], [8.599, 2.178, 9.094], [7.664, 2.68, 10.315], [4.647, 9.438, 7.179], [2.852, 10.392, 9.186], [0.233, 6.815, 5.925], [1.908, 10.267, 7.897], [6.268, 4.406, 8.383], [8.918, 1.454, 7.696], [4.84, 5.424, 5.776], [1.973, 3.687, 12.814], [10.433, 8.205, 8.174], [2.008, 7.771, 12.252], [6.489, 3.703, 9.794], [7.622, 9.087, 7.453], [9.116, 7.153, 10.252], [4.16, 0.255, 6.326], [5.475, 5.844, 8.35], [0.232, 9.581, 15.254], [4.175, 7.852, 6.932], [10.364, 5.351, 6.563], [8.543, 8.26, 6.4], [1.026, 4.237, 6.706], [5.344, 7.013, 14.701], [5.091, 6.45, 13.196], [4.233, 2.712, 5.182], [7.879, 9.356, 11.278], [5.255, 3.833, 5.797], [9.786, 8.41, 14.597], [5.899, 1.245, 22.454], [5.961, 9.923, 15.106], [5.902, 4.744, 22.464], [0.648, 1.243, 22.454], [1.649, 8.73, 15.471], [1.944, 9.985, 22.085], [5.066, 3.16, 16.69], [6.192, 6.38, 18.387], [8.67, 2.993, 20.695], [4.666, 1.535, 18.782], [-0.304, 2.756, 16.684], [8.103, 5.502, 15.009], [8.341, 8.245, 22.506], [5.948, 6.491, 20.502], [6.735, 4.149, 15.606], [4.694, 4.78, 18.786], [5.944, 9.995, 20.497], [0.543, 6.481, 18.4], [7.042, 4.602, 17.718], [-0.513, 8.221, 18.909], [4.655, 7.612, 18.295], [5.948, 3.001, 20.5], [0.634, 2.783, 13.056], [0.671, 3.153, 18.272], [0.696, 6.489, 20.502], [1.946, 2.989, 22.088], [5.9, 8.246, 22.455], [6.185, 2.904, 18.487], [7.826, 2.521, 15.633], [7.196, 9.991, 22.08], [3.416, 9.987, 20.695], [9.782, 1.243, 20.98], [7.197, 2.991, 22.084], [2.437, 10.405, 17.455], [7.196, 6.492, 22.087], [1.945, 6.486, 22.09], [9.781, 8.242, 20.981], [3.09, 8.239, 22.512], [3.879, 1.269, 16.965], [3.094, 4.737, 22.514], [6.737, 7.903, 14.716], [4.53, 8.239, 20.984], [-0.157, 6.572, 16.474], [3.419, 6.489, 20.701], [8.832, 1.253, 16.839], [0.648, 8.238, 22.457], [9.785, 4.742, 20.985], [4.641, 1.101, 15.025], [0.745, 9.789, 18.449], [8.341, 1.239, 22.506], [8.668, 9.993, 20.689], [5.352, 5.84, 15.86], [3.089, 1.234, 22.508], [0.699, 2.999, 20.501], [2.496, 2.815, 17.21], [-0.528, 4.751, 18.877], [-0.151, 1.202, 18.785], [3.418, 8.509, 16.966], [4.535, 4.741, 20.988], [2.779, 6.348, 16.25], [3.493, 4.622, 17.144], [1.913, 8.047, 18.284], [3.421, 2.991, 20.701], [0.694, 9.99, 20.498], [8.344, 4.74, 22.508], [4.53, 1.239, 20.982], [7.612, 1.639, 18.303], [8.467, 7.273, 15.737], [0.652, 4.742, 22.463], [-0.349, 9.98, 16.736], [8.669, 6.492, 20.698], [4.885, 9.948, 16.867], [0.482, 0.468, 12.295], [1.25, 6.733, 14.844], [4.678, 2.209, 13.212], [1.919, 4.949, 18.324], [0.336, 0.454, 14.478], [7.652, 10.32, 15.873], [8.892, 3.094, 13.4], [7.573, 7.378, 17.465], [6.281, 10.54, 13.144]]}, "run_times": ["melt and quench of 2 cells with the learned potential PET-MAD, 64 runs (154 atoms): 1,754 to 5,091 s each on 4 vCPUs (AMD EPYC, Intel Xeon).", "r²SCAN relaxation, 128 runs (154 atoms): 95 to 1,143 s each on 16 vCPUs (AMD EPYC, Intel Xeon).", "HSE06 single point, 4 runs (154 atoms): 344 to 1,081 s each on 16 vCPUs (AMD EPYC, Intel Xeon)."]}